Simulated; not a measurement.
{"formula": "Fe3Ni3Pd2", "space_group": "Pmmm", "property": "plasma frequency and Fermi velocity", "method": {"name": "r²SCAN", "program": "The DFT code and BoltzTraP2 26.3.1", "known_error": "In our tests on 28 metals, its plasma frequencies missed the measured ones by 13% in the median and were mostly too high, most of all in the magnets Fe and FeSn, at 1.7 and 2.6 times the measured."}, "notes": ["BoltzTraP2 interpolated the bands from 2347 irreducible k-points. The sums over the Fermi surface are at 300 K, without spin–orbit coupling. The plasma frequency is Drude's, unscreened. All electrons are taken to have one mean free path λ, which isn't calculated. Correlations that make electrons heavier are left out.", "These are the figures of the magnetic order that is given, and can change much with that order.", "The remaining notes are on the crystal's structure and ground state.", "r²SCAN puts the magnetic metals Cr, Fe and Co too low in energy beside many of their compounds, so one that has been made can seem unstable, most of all where that element is among its competing phases.", "r²SCAN can give a metal moments that are too large, or that the real one lacks, and can choose the wrong order."], "structure": {"cell": {"a": 3.654, "b": 3.69, "c": 7.3}, "sites": [["Fe", "1a", 0, 0, 0], ["Fe", "2s", 0.5, 0, 0.2539], ["Ni", "1c", 0, 0, 0.5], ["Ni", "1f", 0.5, 0.5, 0], ["Ni", "1h", 0.5, 0.5, 0.5], ["Pd", "2r", 0, 0.5, 0.2533]], "relaxed_in": "r²SCAN", "starting_structure": "a calculated one from the Alexandria database"}, "values": {"plasma_frequency_eV": 6.04, "rms_fermi_velocity_1e5_m_per_s": 5.61, "resistivity_times_mean_free_path_1e-16_ohm_m2": 10.3, "lowest_plasma_frequency_eV": 5.93, "highest_plasma_frequency_eV": 6.2, "resistivity_times_mean_free_path_along_best_axis_1e-16_ohm_m2": 8.83, "resistivity_times_mean_free_path_along_worst_axis_1e-16_ohm_m2": 11.8, "spin_polarisation_of_current_percent": 70}, "ground_state": {"method": "r²SCAN", "program": "dft", "energy_above_hull_meV_per_atom": 39, "magnetic_order": "ferromagnetic"}, "notes_on_the_results": {"notes": ["The plasma frequency is 6.20 eV along a, 5.99 along b and 5.93 along c, with a root mean square of 6.04.", "The resistivity times λ is 8.83 × 10⁻¹⁶ Ω m² along a, 10.6 along b and 11.8 along c, with a harmonic mean of 10.3.", "The mean plasma frequency is 5.58 eV for the majority spin and 2.32 eV for the minority spin, which add in squares. In these sums the two spins have 0.14 and 0.40 states per eV and atom, with root-mean-square velocities of 10.1 and 2.51 × 10⁵ m/s. With one relaxation time, the current's spin polarisation is 70%, in favour of the majority spin."]}, "run_times": {"this_property": ["r²SCAN single point with band energies, 13 runs (8 atoms, 900 k-points, spin-polarised): from 21 s (bands at 150 k-points) to 42 s (bands at 320 k-points) on 16 vCPUs (AMD EPYC), summing to 5.6 min.", "BoltzTraP2, band interpolation and Boltzmann transport, 4 runs (8 atoms, 16 bands): from 25 s (343 irreducible k-points) to 63 s (2,347 irreducible k-points) on 4 vCPUs (AMD EPYC), summing to 2.6 min.", "Together these used 1.7 vCPU-hours."]}}